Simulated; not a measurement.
{"formula": "ZnSnP2", "space_group": "I-42d", "property": "a first look at the mean thermal expansion and, from orthorhombic up, each axis's", "method": {"name": "quasi-harmonic phonons in a learned potential, starting from the crystal as relaxed in r²SCAN", "program": "the learned potential PET-OMAD", "settings": {"potential": "PET-OMAD"}, "run_in": "PET-OMAD", "by_quantity": ["bulk modulus: PET-OMAD, Reuss's bound at 300 K, on a structure that the potential relaxed and DFT didn't", "Grüneisen parameter: PET-OMAD, quasi-harmonic to first order, on a structure that the potential relaxed and DFT didn't, at 300 K", "heat capacity: PET-OMAD, quasi-harmonic to first order, at constant pressure, on a structure that the potential relaxed and DFT didn't, at 300 K", "linear thermal expansion: PET-OMAD, quasi-harmonic to first order, on a structure that the potential relaxed and DFT didn't, at 300 K; a mean over directions", "mean linear thermal expansion: PET-OMAD, quasi-harmonic to first order, on a structure that the potential relaxed and DFT didn't; a mean over directions"], "in_general": "The potential, not DFT, relaxes the crystal, whose phonons are calculated with it pulled and pushed. Grüneisen's relation gives the expansion, at the volume of 0 K. A potential's phonons can change erratically with strain. Which axis expands most is often wrong. The potential gives the forces and stresses. Our own scripts relax the crystal and take its compliance and force constants by finite differences, phonopy interpolates those, and the scripts sum over the modes.", "caveats": ["In our test PET-OMAD ranked the axes rightly for only 11 of 22 crystals. It leaves out electrons, spins, defects, melting and other changes of phase, and any anharmonicity beyond the modes' shift with strain.", "This first-order formula was chosen here over the full quasi-harmonic one because it matched measured expansions better, and this crystal may have been among those compared."]}, "caution": "Some of these results are doubtful; see the notes after them.", "structure": {"cell": {"a": 5.651, "c": 11.324}, "sites": [["Zn", "4a", 0, 0, 0], ["Sn", "4b", 0, 0, 0.5], ["P", "8d", 0.2283, 0.25, 0.125]], "relaxed_in": "r²SCAN", "starting_structure": "a calculated one from the Materials Project"}, "values": {"mean_linear_thermal_expansion_at_300_K_by_a_learned_potential_in_10⁻⁶/K": 5.4, "mean_linear_thermal_expansion_from_300_to_1000_K_by_a_learned_potential_in_10⁻⁶/K": 6.3, "mean_Grüneisen_parameter_at_300_K_by_a_learned_potential": 0.68, "thermal_pressure_coefficient_at_300_K_by_a_learned_potential_in_MPa/K": 1.13, "Reuss_bulk_modulus_at_300_K_by_a_learned_potential_in_GPa": "68.3 (and 70.0 at 0 K without vibrations)", "heat_capacity_at_constant_pressure_at_300_K_by_a_learned_potential_in_J/(K·mol_of_atoms)": 22.5, "thermal_expansion_along_a_at_300_K_by_a_learned_potential_in_10⁻⁶/K": 5.1, "thermal_expansion_along_b_at_300_K_by_a_learned_potential_in_10⁻⁶/K": 5.1, "thermal_expansion_along_c_at_300_K_by_a_learned_potential_in_10⁻⁶/K": 6.1}, "notes_on_the_results": {"notes": ["Thermal expansion, quasi-harmonic to first order, in the learned potential PET-OMAD, which learned PBEsol. The potential itself relaxed the crystal, to 22.28 Å³ per atom, and every value here is for that structure, which DFT didn't relax. The phonons are on a dense mesh, with the crystal pulled and pushed a little. The axes are those of its cell in I-42d, with a = 5.62 and c = 11.28 Å. The values along them are very unsure: the length of our pulls alone can part two equivalent directions by 10 × 10⁻⁶/K, as it did when hcp Zr was treated as orthorhombic. In our test PET-OMAD ranked the axes rightly for only 11 of 22 crystals. It leaves out electrons, spins, defects, melting and other changes of phase, and any anharmonicity beyond the modes' shift with strain.", "At 300 K the mean linear coefficient is 5.4 × 10⁻⁶/K: 5.1 across c and 6.1 along c. The mean coefficient is 1.1 at 100 K, 4.3 at 200 K, 5.9 at 400 K, 6.2 at 500 K, 6.4 at 700 K, 6.5 at 1000 K and 6.6 at 1300 K, and averages 6.3 from 300 to 1000 K. The modes and the stiffness are kept as at 0 K, so a real crystal's coefficient usually rises further when hot.", "At 300 K the coefficient is the mean Grüneisen parameter, 0.68, times the heat capacity, 1.67 J/(K cm³), over three times the bulk modulus, 68.9 GPa by Reuss's bound, all at the volume that zero-point motion gives at 0 K. The first two multiply to the thermal pressure coefficient, by which the pressure rises at fixed volume: 1.13 MPa/K.", "The lower half of the modes, at 106 cm⁻¹ on average and with 43% of their kinetic energy on Sn, have a Grüneisen parameter of 0.03, and add 0.1 × 10⁻⁶/K to the mean coefficient. For the upper half (320 cm⁻¹, 85% on P) those are 1.44 and 5.3.", "Modes with a negative Grüneisen parameter, which stiffen as the crystal swells, take 1.6 × 10⁻⁶/K from the mean coefficient, which is 22% of what the rest adds. They lie at 73 cm⁻¹ on average, with 50% of their kinetic energy on Sn.", "If the cell were held, the thermal pressure would grow by 1.11 across c and 1.17 along c, in MPa/K. The compliances that turn that into strain, at the volume of 0 K, are S₁₁ + S₁₂ = 10.5, S₁₃ = −5.54 and S₃₃ = 15.7 per TPa.", "Zero-point motion changes the static crystal's volume by +0.48%, and warming to 300 K by a further +0.23%. That takes the bulk modulus from the static crystal's 70.0 GPa to 68.3. The heat capacity at 300 K is 22.4 J/(K·mol of atoms) at constant volume, and 22.5 at constant pressure."], "on_the_method": {"caveats": ["The phonons are on a dense mesh, with the crystal pulled and pushed a little. The axes are those of its cell in I-42d, with a = 5.62 and c = 11.28 Å. The values along them are very unsure: the length of our pulls alone can part two equivalent directions by 10 × 10⁻⁶/K, as it did when hcp Zr was treated as orthorhombic."]}}, "run_times": {"this_calculation": ["The learned potential PET-OMAD, relaxation (8 atoms): 12 s on 4 vCPUs (AMD EPYC).", "The learned potential PET-OMAD, relaxation, and quasi-harmonic phonons in supercells (8-atom unit cell): 1.9 min on 4 vCPUs (AMD EPYC).", "Together these used 8.6 vCPU-minutes."]}}